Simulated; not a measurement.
{"formula": "Sr2AgNpO6", "space_group": "C2/m", "property": "altermagnetism and spin splitting", "method": {"name": "r²SCAN", "program": "dft", "known_error": "Its classing of a given order agreed with a second analysis for all 137 antiferromagnets in our tests, so it is as sure as the calculated order and structure."}, "notes": ["In the calculated order, spins are parallel out to 4.10 Å, and opposed in all of the Ag–Np pairs at 4.49 Å and in none of the Ag–Ag pairs at 5.76 Å. The real crystal's pattern can be another.", "The values leave out spin–orbit coupling.", "The remaining notes are on the crystal's structure and ground state.", "A partly filled 5f shell has several states in r²SCAN, and a calculation can end in one that is up to 0.1 eV per atom above the lowest, with another gap and another ranking of the magnetic orders.", "The moments on neptunium are the spins alone, without the orbital moment, which opposes the spin and is usually as large or larger. The real moments on neptunium, and their order, may be quite different, or they may vanish.", "r²SCAN puts the filled 5f levels of neptunium too high and the empty ones too low, so the real gap may be much wider than r²SCAN's, as it was by 1.5 to 2 eV in our tests of three dioxides.", "r²SCAN can choose the wrong magnetic order, or give one to a crystal that really has none."], "structure": {"cell": {"a": 10.745, "b": 5.763, "c": 5.822, "beta": 123.21}, "sites": [["Ag", "2a", 0, 0, 0], ["Sr", "4i", 0.2518, 0, 0.7241], ["Np", "2d", 0, 0.5, 0.5], ["O", "4i", 0.292, 0, 0.1837], ["O", "8j", 0.0635, 0.2506, 0.3183]], "relaxed_in": "r²SCAN", "starting_structure": "a calculated one from the Alexandria database"}, "values": {"is_altermagnet": false, "largest_spin_moment_within_a_sphere_μB": 1.07}, "ground_state": {"method": "r²SCAN", "program": "dft", "energy_above_hull_meV_per_atom": 48, "magnetic_order": "antiferromagnetic"}, "notes_on_the_results": {"notes": ["It isn't an altermagnet, since a translation takes one spin's atoms to the other's, which makes the two spins' bands the same at every k-point. None of the orders that were searched is one."]}}